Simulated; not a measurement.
{"formula": "La2Ir2Ga", "space_group": "C2/c", "property": "Bader charges", "method": {"name": "r²SCAN, with Bader's analysis of the density", "program": "our DFT code", "known_error": "In our tests on over 100 crystals, our DFT code's and VASP's mean charges of an element differed by 0.01 e in the median, and by about 0.3 e at most, in perchlorates, where our DFT code's match a calculation with all the electrons."}, "notes": ["A Bader charge is not an oxidation state: in a salt it's usually smaller, and in an alloy it also counts how the atoms share the space.", "Our own script averages the atoms' charges, and gives any maximum of the density on a bond between two like atoms of a non-metal or metalloid to those atoms.", "Electrons between the atoms, as in an electride, count as an atom's unless the density has a maximum there.", "The values leave out spin–orbit coupling."], "values": {"mean_charges_e": {"La": 1.41, "Ir": -1.39, "Ga": -0.04}, "mean_basin_volumes_Å3": {"La": 21.6, "Ir": 24.7, "Ga": 18.4}}, "structure": {"cell": {"a": 10.14, "b": 5.698, "c": 7.921, "beta": 103.93}, "sites": [["La", "8f", 0.146, 0.152, 0.1472], ["Ir", "8f", 0.1331, 0.3624, 0.5064], ["Ga", "4e", 0, 0.6277, 0.25]], "relaxed_in": "r²SCAN", "starting_structure": "a calculated one from the Alexandria database"}, "ground_state": {"method": "r²SCAN", "program": "our DFT code", "energy_above_hull_meV_per_atom": 0, "magnetic_order": "none"}, "run_times": {"this_property": ["Our DFT code, r²SCAN single point with Bader charges (10 atoms, 400 k-points): 16 s on 16 vCPUs (AMD EPYC)."]}}